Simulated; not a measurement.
{"formula": "LaSbF8", "space_group": "P2_1/m", "property": "electric field gradients and quadrupole couplings", "method": {"name": "r²SCAN", "program": "dft", "known_error": "In our tests on 74 crystals, 83 quadrupole couplings of various elements lay typically 10% from the measured ones, and within 25% four times in five, though small ones can be far off."}, "notes": ["The gradients are for atoms at rest. Vzz is the tensor's principal value of largest size. A coupling is the size of eQVzz/h, for the isotope's tabulated quadrupole moment Q (Stone, IAEA, INDC(NDS)-0833, 2021). A site's number counts its element's sites in the structure's order.", "Spin–orbit coupling is left out, which can move the gradients at and beside Sb. In our tests it moved some heavy elements' by next to nothing, and Bi's in Bi₂Se₃ by over half.", "The remaining notes are on the crystal's structure and ground state.", "The gap of a halide in r²SCAN is typically 25 to 35% too narrow, by our tests."], "values": {"sites": {"La": {"Vzz_1e21_V_per_m2": 11.8, "asymmetry": 0.77, "isotope": "139La", "quadrupole_coupling_size_MHz": 58.6, "highest_NQR_line_MHz": 11.8}, "Sb": {"Vzz_1e21_V_per_m2": -6.0, "asymmetry": 0.3, "Vzz_axis": "towards a neighbouring F", "isotope": "121Sb", "quadrupole_coupling_size_MHz": 78.7, "highest_NQR_line_MHz": 23.2}, "F1": {"Vzz_1e21_V_per_m2": 17.8, "asymmetry": 0.04}, "F2": {"Vzz_1e21_V_per_m2": 16.1, "asymmetry": 0.11}, "F3": {"Vzz_1e21_V_per_m2": 16.0, "asymmetry": 0.08}, "F4": {"Vzz_1e21_V_per_m2": 15.5, "asymmetry": 0.07}, "F5": {"Vzz_1e21_V_per_m2": 2.82, "asymmetry": 0.39}, "F6": {"Vzz_1e21_V_per_m2": 15.6, "asymmetry": 0.11}}}, "structure": {"cell": {"a": 6.434, "b": 6.782, "c": 7.307, "beta": 105.86}, "sites": [["La", "2e", 0.0855, 0.25, 0.415], ["Sb", "2e", 0.6945, 0.25, 0.8082], ["F", "2e", 0.4591, 0.25, 0.9086], ["F", "2e", 0.5089, 0.25, 0.5567], ["F", "2e", 0.8826, 0.25, 0.0611], ["F", "2e", 0.9497, 0.25, 0.7239], ["F", "4f", 0.1967, 0.5255, 0.6045], ["F", "4f", 0.2839, 0.0296, 0.2035]], "relaxed_in": "r²SCAN", "starting_structure": "a guess, made by putting other elements into another crystal's structure, and relaxing or resizing it with learned potentials"}, "ground_state": {"method": "r²SCAN", "program": "dft", "energy_above_hull_meV_per_atom": 0, "magnetic_order": "none"}, "notes_on_the_results": {"notes": ["By Löwdin's projections, Sb's p orbital along the axis of Vzz holds 0.48 electrons, and the two across it 0.48 each on average. These counts move charge from anions to cations, so they compare only between sites with like neighbours, and to about 0.03 electron. In our tests an imbalance of under 0.2 electron followed the gradient poorly."]}, "run_times": {"this_property": ["r²SCAN single point with electric field gradients (20 atoms, 120 k-points): 9 s on 16 vCPUs (AMD EPYC).", "r²SCAN single point (20 atoms, 120 k-points): 14 s on 16 vCPUs (AMD EPYC).", "Together these used 6.1 vCPU-minutes."]}}